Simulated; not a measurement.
{"formula": "Li2C2N8·2H2O", "space_group": "P-1", "property": "lattice thermal conductivity", "of": {"temperature_K": 600}, "method": {"name": "the phonons' Boltzmann equation with three-phonon, four-phonon and isotope scattering, and wave-like tunnelling between branches, on forces from r²SCAN+rVV10", "program": "The DFT code, phono3py 4.13 and FourPhonon 1.3, with our own scripts for the force constants", "known_error": "In our tests near 300 K, some in PBEsol, crystals that were too anharmonic for this method or had imaginary modes came out at 0.3 to 4 times the measured value."}, "notes": ["The crystal is taken as perfectly ordered, and any mixing of its elements on one kind of site, as in a solid solution, would usually lower the conductivity, and greatly if their masses differ widely.", "An element's sites are numbered in the order in which the structure lists them.", "Wavevectors q are in the reciprocal axes of the conventional cell.", "The remaining notes are on the crystal's structure and ground state.", "The gap in r²SCAN+rVV10 is typically 20 to 30% too narrow, by our tests."], "caution": "Some of these results are doubtful; see the notes after them.", "values": {"conductivity_W_per_m_K": null}, "structure": {"cell": {"a": 3.322, "b": 7.319, "c": 7.391, "alpha": 83.17, "beta": 87.87, "gamma": 80.76}, "sites": [["Li", "2i", 0.0634, 0.133, 0.2806], ["C", "2i", 0.0447, 0.5784, 0.4377], ["O", "2i", 0.4629, 0.7709, 0.8414], ["N", "2i", -0.0026, 0.7542, 0.4775], ["N", "2i", 0.1125, 0.8517, 0.3259], ["N", "2i", 0.1874, 0.5664, 0.2673], ["N", "2i", 0.2259, 0.7398, 0.2015], ["H", "2i", 0.4027, 0.7683, 0.9742], ["H", "2i", 0.4324, 0.3597, 0.1799]], "relaxed_in": "r²SCAN+rVV10", "starting_structure": "a calculated one from the Materials Cloud three-dimensional crystals database, as copied in the data set Massive Atomic Diversity"}, "ground_state": {"method": "r²SCAN+rVV10", "program": "dft", "energy_above_hull_meV_per_atom": 181, "magnetic_order": "none"}, "notes_on_the_results": {"notes": ["The conductivity isn't settled, since the calculation gives its phonons a mean width of 10.9% of their frequencies, which is too wide for the method, whose limit is 8%. That width may be the method's error, since the crystal has stiff bonds, with phonons up to 3312 cm⁻¹, and where such bonds swing, as in a molecular ion, this method can overstate four-phonon scattering. Without four-phonon scattering, whose calculated rates are unsure once they are so high, the mean width would be 1.9%. The fitted force constants give no imaginary phonon.", "Much of the heat would pass by tunnelling between modes, which this method overestimates in a crystal of weakly bound layers, chains or molecules. The solution itself came to 2.59 W/(m K), as a mean over directions. That and the figures below may be far off, and count as no values. In our tests, crystals that were too anharmonic mostly came out at 0.4 to 0.9 times their measured conductivities, but CuI at 4 times. The force constants were fitted to the forces in 142 randomly displaced supercells, with Born charges found by perturbation theory with r²SCAN.", "By direction, the solution came to 1.88 W/(m K) along a, 3.62 along b and 2.27 along c, and its principal values are 1.30, 2.79 and 3.67. The lowest lies 39° from a. The lowest isn't settled, since much of it is tunnelling between modes, which this method overestimates across weakly bound layers or chains.", "The heat capacity is 2.98 MJ/(m³ K). In displacements as large as classical thermal motion's, the cubic forces are 16% of the harmonic ones. The strongest bonds set that figure, which says little of a loosely held atom. Over all the modes, most of which carry little heat, the phonons' widths are on average 10.9% of their frequencies, and would be 1.9% without four-phonon scattering. Four-phonon collisions make 45% of the scattering of those that carry the heat.", "Half of the heat is carried by phonons below 63 cm⁻¹, and nine tenths below 144, in a spectrum that reaches 3312 and whose widest gap runs from 1697 to 3153. Half is carried by free paths of over 8.3 nm, in modes that hold 0.99% of the heat capacity. Half is carried by phonons that are faster than 3.5 km/s, and half by those that live longer than 2.3 ps. These medians follow whichever modes still carry the heat, so more scattering can raise them.", "By frequency, in steps of 25 cm⁻¹ from zero, the shares of the heat are 11, 20, 29, 17, 8, 5, 1, 1, 1 and 2%, with 4% above 250. By branch, counted from the lowest at each wavevector, the first 6 carry 26, 33, 21, 3, 3 and 3%, and the other 48 together 11%.", "These are the 8 modes with the largest shares of the heat on this mesh of 455 wavevectors, each with its number of equivalent wavevectors, its frequency, speed and lifetime, and their joint share: branch 3 at q = (1/13, 1/7, 0), ×2, 51 cm⁻¹, 6.5 km/s, 8.1 ps, 3.4%; branch 2 at q = (1/13, 0, 0), ×2, 23 cm⁻¹, 5.0 km/s, 11 ps, 3.0%; branch 3 at q = (0, 1/7, 0), ×2, 52 cm⁻¹, 7.6 km/s, 5.4 ps, 2.7%; branch 1 at q = (1/13, 0, 0), ×2, 12 cm⁻¹, 4.6 km/s, 9.8 ps, 2.2%; branch 2 at q = (0, 1/7, 0), ×2, 18 cm⁻¹, 3.1 km/s, 27 ps, 2.2%; branch 3 at q = (0, 0, 1/5), ×2, 64 cm⁻¹, 6.8 km/s, 3.3 ps, 2.0%; branch 3 at q = (1/13, 0, 0), ×2, 39 cm⁻¹, 4.9 km/s, 7.0 ps, 1.8%; branch 2 at q = (0, 0, 1/5), ×2, 22 cm⁻¹, 2.7 km/s, 18 ps, 1.7%. The modes nearest Γ also stand for the longer waves that the mesh misses, so their shares, and those of the lowest frequencies, depend on the mesh. The four-phonon rates are sampled at random, so the lifetime and share of a mode that is scattered mostly that way can be far off.", "It would be 100% higher without four-phonon scattering, the same with one isotope of each element, and 1% lower by relaxation times, which treat every collision as resisting the flow. The rise without four-phonon scattering is more than those collisions' share suggests, partly since it rests on modes with little other scattering, which are sampled coarsely. Tunnelling between modes gives 33% of it, or 0.84 W/(m K), which is left out of the shares of the heat above. Our own correction for the longest sound waves, which phono3py's mesh samples poorly, gives 9% of the conductivity. In grains of 100 nm, whose walls scatter every phonon, it is 2.35 W/(m K), or 91% as much. That includes 0.84 W/(m K) of tunnelling, which was calculated again with the walls' scattering added to the modes' widths. Of the heat in those grains, tunnelling aside, half is carried below 69 cm⁻¹ and nine tenths below 164, and the lowest three branches carry 78%. Tunnelling isn't calculated again for the mean values without four-phonon scattering and with one isotope of each element, but is held at 0.84 W/(m K).", "By the fitted force constants, the lowest optical mode at Γ is 84 cm⁻¹, moving the atoms mostly along a, with 78% of its kinetic energy on N (37% on N4 and 19% on N2) and 13% on O; and the lowest mode of the waves that double the cell, at q = (0, 0, 1/2), is 30 cm⁻¹, moving the atoms mostly along a, with 63% of its kinetic energy on N (18% on N3 and 16% on N1), 16% on C and 14% on O. Under 40 cm⁻¹ the fit can be off by tens of cm⁻¹, and can hide a weak instability. A mode can be low because its atoms are heavy, so these shares needn't show which atom is held most loosely.", "At 600 K its phonons are strongly damped. Heat then also shifts their frequencies, which is left out, and can change the value by a third or more. The widths and the four-phonon share may be too high, and the conductivity too low, since the crystal has stiff bonds, with phonons up to 3312 cm⁻¹, and where such bonds swing, as in a molecular ion, this method can overstate four-phonon scattering. Hydrogen's zero-point motion is large, and its effect on the force constants is left out. In our test, r²SCAN gave LiH 1.5 times its measured conductivity, and NaH 3 times a pressed pellet's.", "A separate calculation of its harmonic spectrum, by frozen waves, found no imaginary mode at its own wavevectors."]}, "run_times": {"this_property": ["Drawing of randomly displaced supercells: 3 s on 4 vCPUs (AMD EPYC).", "r²SCAN+rVV10 single point, 146 runs: from 3 s (54 atoms, 2×2×2 k-mesh) to 12 s (90 atoms, 8 k-points) on 16 vCPUs (AMD EPYC), summing to 17 min.", "r²SCAN DFPT permittivity and Born charges with their ground state (18 atoms, 56 k-points, further k-points of its own for the field's response): 9 s on 16 vCPUs (AMD EPYC).", "phono3py and FourPhonon, phonon Boltzmann transport with three-phonon scattering and randomly sampled four-phonon processes, after a fit of force constants to given forces (18 atoms, 455 three-phonon q-points): 19 min on 16 vCPUs (AMD EPYC).", "Together these used 9.8 vCPU-hours."]}}